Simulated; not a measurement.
{"formula": "CdScPuO6", "space_group": "P-31c", "property": "relaxed structure and formation energy", "method": {"name": "r²SCAN+U (U = 1 eV on Pu)", "program": "dft", "known_error": "On 18 oxides and halides of Np and Pu in our tests, each left out of the fit of its elements' energies, it missed measured formation enthalpies by 0.04 eV per atom on average, but, partly against estimated enthalpies, it put some halides 0.05 to 0.27 too low."}, "notes": ["A learned potential took the relaxation's first steps, and DFT finished it. No distortion of lower symmetry was looked for, except any that an order of spins or orbitals brings, so the crystal may be unstable against one.", "The values with spin–orbit coupling rest on a further run, with no atom moved and the spins started along c. All the others leave it out.", "The hull is built from a list of measured and predicted phases of these elements, in the same method. Most of those were relaxed by a learned potential and then loosely by DFT, which in a few left the potential's cell as it was.", "The energies of the metals with a U, and of O₂, F₂ and Cl₂, each have a shift that is fitted to measured formation enthalpies.", "The density takes Pu's mass number as 244.", "Our list of phases has no other structure of this formula, so none was compared.", "The moments on plutonium are the spins alone, without the orbital moment, which opposes the spin and is usually as large or larger. The real moments on plutonium, and their order, may be quite different, or they may vanish.", "Plutonium has no stable isotope, so this crystal is radioactive.", "The formation energy isn't corrected for spin–orbit coupling.", "In our tests on NpO₂ and PuO₂, the gap in r²SCAN+U was 0.9 to 1.4 eV too narrow (against the measured gaps in McCleskey et al., J. Appl. Phys. 113, 013515, 2013).", "With spin–orbit coupling a gap in r²SCAN+U is usually too narrow, so it needn't be nearer the real one than the gap without.", "r²SCAN+U can choose the wrong magnetic order, or give one to a crystal that really has none."], "caution": "Some of these results are doubtful; see the notes after them.", "structure": {"cell": {"a": 5.469, "c": 9.321}, "sites": [["Cd", "2b", 0, 0, 0], ["Sc", "2c", "1/3", "2/3", 0.25], ["Pu", "2d", "2/3", "1/3", 0.25], ["O", "12i", 0.0148, 0.365, 0.6368]], "relaxed_in": "r²SCAN+U (U = 1 eV on Pu)", "before_relaxation": {"source": "a calculated one from the Alexandria database", "space_group": "P-31c", "cell": {"a": 5.517, "c": 9.524}, "sites": [["Cd", "2b", 0, 0, 0], ["Sc", "2c", "1/3", "2/3", 0.25], ["Pu", "2d", "2/3", "1/3", 0.25], ["O", "12i", 0.0149, 0.3656, 0.6381]]}}, "values": {"formation_energy_eV_per_atom": -2.482, "energy_above_hull_meV_per_atom": 114, "band_gap_eV": 1.72, "gap_is_direct": false, "least_direct_gap_eV": 1.88, "density_g_per_cm3": 6.84, "volume_Å3_per_atom": 13.41, "magnetic_order": "ferromagnetic", "kind_of_order_is_decided_in_this_method": false, "net_moment_μB_per_formula_unit": 1.0, "band_gap_with_spin_orbit_eV": 1.58, "dimensions_of_bonding": 3, "is_polar": false, "nearest_neighbours_Å": {"Pu–O": 2.0, "Sc–O": 2.11, "Cd–O": 2.34}, "neighbours": {"Cd": "6 O at 2.34 Å [CdO₆ octahedron, angles 87 to 93°]", "Sc": "6 O at 2.11 Å [ScO₆ octahedron, angles 77 to 97°]", "Pu": "6 O at 2.00 Å [PuO₆ octahedron, angles 82 to 95°]", "O": "1 Pu at 2.00 Å, 1 Sc at 2.11 Å and 1 Cd at 2.34 Å"}, "shortest_distances_of_other_pairs_Å": {"Sc–Pu": 3.16, "Cd–Sc": 3.92, "Cd–Pu": 3.92}, "lowest_mixture_of_other_formulas": [{"formula": "PuO2", "space_group": "Fm-3m", "share_of_atoms": 0.333, "formation_energy_eV_per_atom": -3.613, "structure_is_from": "the Materials Project"}, {"formula": "Sc2O3", "space_group": "Ia-3", "share_of_atoms": 0.278, "formation_energy_eV_per_atom": -3.946, "structure_is_from": "the Materials Project"}, {"formula": "CdO", "space_group": "Fm-3m", "share_of_atoms": 0.222, "formation_energy_eV_per_atom": -1.331, "structure_is_from": "the Materials Project"}, {"formula": "O2", "share_of_atoms": 0.167}], "energy_above_that_mixture_meV_per_atom": 114}, "notes_on_the_results": {"notes": ["The lowest orders that were compared lie within 1 meV per magnetic atom of each other, so in this method the crystal would order only below about 10 K, if at all, unless other pairs of spins couple more strongly.", "Through its 6 O, Cd shares corners with 6 Sc and 6 Pu. Through its 6 O, Sc shares edges with 3 Pu, and corners with 6 Cd. Through its 6 O, Pu shares edges with 3 Sc, and corners with 6 Cd.", "The formation energy is relative to hcp Cd, hcp Sc (ferromagnetic in r²SCAN, unlike the real metal; the moments lower that metal by about 40 meV per Sc atom), Pu's fitted energy and O₂'s fitted energy.", "The magnetic order is undecided, since the lowest states are too close to rank with confidence.", "The gap depends on the order: in r²SCAN+U and on the same k-points, another state, with opposed spins and no net moment, has a gap that is 0.10 eV wider.", "Occupations of the f shells' natural orbitals, out of 1 for each spin, with U = 1 eV on Pu: Pu, majority 0.99, 0.51 × 3, 0.22 × 2, 0.21 and minority 0.38, 0.35 × 2, 0.20 × 2, 0.19, 0.01. These 5f orbitals are found without spin–orbit coupling, which would mix them, so the real states are combinations of them.", "The electrons with a U may settle in several states, and this is the lowest that a search found in this cell.", "The band gap runs from the top of the valence bands at M in the minority spin to the bottom of the conduction bands at Γ in the other. The least direct gap within one spin lies at Γ."]}, "run_times": {"relaxation_and_ground_state": ["The learned potential PET-OMat, first guess at the structure, which DFT may not use (18 atoms): 11 s on 4 vCPUs (AMD EPYC).", "r²SCAN+U single point, 9 runs (18 atoms): from 15 s (48 k-points, light settings) to 50 s (48 k-points, spin-polarised, light settings) on 4 vCPUs (Intel Xeon), summing to 5.1 min.", "r²SCAN+U single point, 7 runs (spin-polarised): from 35 s (18 atoms, 196 k-points) to 66 s (36 atoms, 48 k-points, light settings) on 16 vCPUs (Intel Xeon), summing to 5.2 min.", "r²SCAN+U search for the lowest filling of the orbitals, 2 runs (18 atoms, 12 k-points, spin-polarised, light settings): 36 s to 2.5 min each on 4 vCPUs (Intel Xeon).", "r²SCAN+U relaxation (18 atoms, 48 k-points, spin-polarised, 4 steps): 45 s on 16 vCPUs (Intel Xeon).", "r²SCAN+U single point with band energies, 2 runs (18 atoms, 196 k-points, spin-polarised): 32 s (bands at 9 k-points) and 43 s (bands at 52 k-points) on 16 vCPUs (Intel Xeon).", "r²SCAN+U single point with band energies (18 atoms, 48 k-points, bands at 14 k-points, spin-polarised): 54 s on 4 vCPUs (Intel Xeon).", "r²SCAN+U+SOC single point with band energies, 2 runs (18 atoms, 48 k-points): 67 s (bands at 14 k-points) and 7.5 min (with a search for the band edges over many further k-points) on 16 vCPUs (Intel Xeon).", "Together these used 4.8 vCPU-hours."]}}